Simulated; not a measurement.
{"formula": "Y4RhAl3", "space_group": "Pmm2", "property": "relaxed structure and formation energy", "method": {"name": "r²SCAN", "program": "dft", "known_error": "On alloys and other crystals with few anions or none in our tests, it missed measured formation enthalpies by 0.05 eV per atom and volumes by 1.5% on average. Its competing phases and elements may have used any of our builds. Put on one zero, their energies agreed within 0.13 meV per atom in nine of ten, but about one magnetic run in fifty ended in another state."}, "notes": ["A learned potential took the relaxation's first steps, and DFT finished it. No distortion of lower symmetry was looked for, except any that an order of spins or orbitals brings, so the crystal may be unstable against one.", "The hull is built from a list of measured and predicted phases of these elements, in the same method. Most of those were relaxed by a learned potential and then loosely by DFT, which in a few left the potential's cell as it was.", "In our tests the cohesive energies of 22 transition metals missed by 0.4 eV per atom on average, and a compound carries its elements' errors in proportion.", "The states at the Fermi level are averaged over about 0.1 eV.", "A label such as Y1 counts that element's sites, in the structure's order.", "The formation energy is relative to hcp Y (ferromagnetic in r²SCAN, unlike the real metal; the moments lower that metal by about 40 meV per Y atom), fcc Rh and fcc Al.", "Our list of phases has no other structure of this formula, so none was compared."], "caution": "Some of these results are doubtful; see the notes after them.", "values": {"formation_energy_eV_per_atom": -0.552, "energy_above_hull_meV_per_atom": 57, "cohesive_energy_eV_per_atom": 4.64, "band_gap_eV": 0.0, "states_at_fermi_level_per_eV_per_atom": 0.74, "unenhanced_sommerfeld_coefficient_mJ_per_K2_per_mol_of_atoms": 1.75, "density_g_per_cm3": 4.66, "volume_Å3_per_atom": 24.01, "magnetic_order": "ferromagnetic", "kind_of_order_is_decided_in_this_method": false, "net_moment_μB_per_formula_unit": 0.55, "dimensions_of_bonding": 3, "is_polar": true, "nearest_neighbours_Å": {"Rh–Al": 2.63, "Al–Al": 2.68, "Y–Rh": 2.93, "Y–Al": 3.02}, "neighbours": {"Y1": "1 Rh at 3.06 Å, 6 Al (4 at 3.12 and 2 at 3.23 Å) and 4 Y at 3.67 Å", "Y2": "7 Al (4 at 3.10, 1 at 3.14 and 2 at 3.19 Å) and 6 Y (4 at 3.79 and 2 at 3.90 Å)", "Y3": "2 Rh at 2.93 Å, 5 Al (4 at 3.03 and 1 at 3.38 Å) and 8 Y (2 at 3.75, 4 at 3.79 and 2 at 3.90 Å)", "Y4": "3 Al (2 at 3.02 and 1 at 3.24 Å), 4 Rh at 3.06 Å and 6 Y (4 at 3.67 and 2 at 3.75 Å)", "Rh": "2 Al at 2.63 Å (113° apart) and 7 Y (2 at 2.93 and 5 at 3.06 Å)", "Al1": "2 Rh at 2.63 Å (113° apart) and 7 Y (2 at 3.02, 4 at 3.03 and 1 at 3.14 Å)", "Al2 and Al3": "2 Al at 2.68 Å (110° apart) and 7 Y at 3.10 to 3.38 Å"}, "shortest_distances_of_other_pairs_Å": {"Rh–Rh": 3.9}, "lowest_mixture_of_other_formulas": [{"formula": "YAl", "space_group": "Pbcm", "share_of_atoms": 0.583, "formation_energy_eV_per_atom": -0.479, "structure_is_by_analogy": true}, {"formula": "Y5Rh3Al2", "space_group": "I2_13", "share_of_atoms": 0.417, "formation_energy_eV_per_atom": -0.792, "structure_is_by_analogy": true}], "energy_above_that_mixture_meV_per_atom": 57}, "structure": {"cell": {"a": 3.901, "b": 4.398, "c": 11.195}, "sites": [["Y", "1a", 0, 0, 0], ["Y", "1b", 0, 0.5, 0.3178], ["Y", "1c", 0.5, 0, 0.5316], ["Y", "1d", 0.5, 0.5, 0.8035], ["Rh", "1a", 0, 0, 0.7269], ["Al", "1b", 0, 0.5, 0.598], ["Al", "1c", 0.5, 0, 0.2301], ["Al", "1d", 0.5, 0.5, 0.0928]], "relaxed_in": "r²SCAN", "before_relaxation": {"source": "a calculated one from the Alexandria database", "space_group": "Pmm2", "cell": {"a": 3.854, "b": 4.429, "c": 11.245}, "sites": [["Y", "1a", 0, 0, 0], ["Y", "1b", 0, 0.5, 0.3191], ["Y", "1c", 0.5, 0, 0.531], ["Y", "1d", 0.5, 0.5, 0.805], ["Rh", "1a", 0, 0, 0.7287], ["Al", "1b", 0, 0.5, 0.5971], ["Al", "1c", 0.5, 0, 0.2312], ["Al", "1d", 0.5, 0.5, 0.0932]]}}, "notes_on_the_results": {"notes": ["The magnetic order is undecided, since a rougher run with opposed spins, which are slight within the atomic spheres, ended near or below parallel spins and wasn't followed up. DFT often gives a metal weak moments that the real one lacks, so this one's may not be real."]}, "run_times": {"relaxation_and_ground_state": ["The learned potential PET-MAD, first guess at the structure, which DFT may not use (8 atoms): 11 s on 4 vCPUs (AMD EPYC).", "r²SCAN single point, 9 runs (8 atoms): from 10 s (168 k-points, light settings) to 26 s (168 k-points, spin-polarised, light settings) on 4 vCPUs (AMD EPYC), summing to 3.3 min.", "r²SCAN single point, 3 runs (spin-polarised): from 26 s (16 atoms, 84 k-points, light settings) to 38 s (16 atoms, 96 k-points, light settings) on 16 vCPUs (AMD EPYC), summing to 93 s.", "r²SCAN relaxation (8 atoms, 210 k-points, spin-polarised, 5 steps): 35 s on 16 vCPUs (AMD EPYC).", "r²SCAN single point with band energies (8 atoms, 432 k-points, bands at 216 k-points, spin-polarised): 40 s on 16 vCPUs (AMD EPYC).", "Together these used 59 vCPU-minutes."]}}